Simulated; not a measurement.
{"formula": "U3O6S2", "space_group": "Amm2", "property": "magnetic ground state among collinear orders", "method": {"name": "r²SCAN+U (U = 1 eV on uranium)", "program": "dft", "known_error": "On oxides and halides of Ce and uranium we have tested it on only two measured magnets, which are too few to give its error."}, "notes": ["The moments are spins alone, and a site's is that within a sphere whose radius is about 0.4 of its atom's shortest bond.", "A label such as U2 counts that element's sites, in the structure's order.", "The values with spin–orbit coupling rest on a further run, with no atom moved and the spins started along c. All the others leave it out. A small change in an actinide's spin doesn't show that the coupling matters little.", "The moments on uranium are the spins alone, without the orbital moment, which opposes the spin and is usually as large or larger. The real moments on uranium, and their order, may be quite different, or they may vanish.", "The ground state's two gaps alone don't show whether spin–orbit coupling has inverted the bands.", "In our tests on UO₂, CeO₂ and CeF₃, the gap in r²SCAN+U was about 1 to 3 eV too narrow (against the measured gaps in Chen and Kaltsoyannis, J. Phys. Chem. C 126, 11426, 2022; Lukens et al., Chemical Science, 2023; and Itoh et al., Journal of Luminescence, 2009).", "With spin–orbit coupling a gap in r²SCAN+U is usually too narrow, unless the bands are inverted, so it needn't be nearer the real one than the gap without."], "caution": "Some of these results are doubtful; see the notes after them.", "values": {"magnetic_order": "antiferromagnetic", "kind_of_order_is_decided_in_this_method": true, "net_moment_μB_per_formula_unit": 0.0, "site_moments_μB": {"U2": [0.9, -0.9]}, "with_spin_orbit": {"sizes_of_spin_moments_μB": {"U": {"from": 0.0, "to": 0.82}}}, "without_it_on_the_same_k_points": {"sizes_of_spin_moments_μB": {"U": {"from": 0.0, "to": 0.9}}}, "list_of_orders": [{"order": "the ground state's order (spins opposed in all of the U2–U2 pairs at 4.12 Å, all at 4.14 Å and all at 4.52 Å)", "energy_meV_per_magnetic_atom": -9.3}, {"order": "spins opposed in all of the U2–U2 pairs at 4.12 Å, none at 4.14 Å and all at 4.52 Å", "energy_meV_per_magnetic_atom": -9.1}, {"order": "spins opposed in all of the U2–U2 pairs at 4.12 Å, all at 4.14 Å and none at 4.52 Å", "energy_meV_per_magnetic_atom": -8.7}, {"order": "spins opposed in all of the U2–U2 pairs at 4.12 Å, none at 4.14 Å and none at 4.52 Å", "energy_meV_per_magnetic_atom": -8.6}, {"order": "parallel spins", "energy_meV_per_magnetic_atom": 0}]}, "structure": {"cell": {"a": 4.122, "b": 12.303, "c": 7.616}, "sites": [["U", "2a", 0, 0, 0], ["U", "4d", 0, 0.1838, 0.3636], ["O", "2a", 0, 0, 0.291], ["O", "2b", 0.5, 0, 1.0027], ["O", "4d", 0, 0.1657, 0.0753], ["O", "4e", 0.5, 0.1829, 0.3643], ["S", "4d", 0, 0.1184, 0.705]], "relaxed_in": "r²SCAN+U (U = 1 eV on uranium)", "starting_structure": "a calculated one, made by putting other elements into a structure from the Materials Project or the Crystallography Open Database and relaxing it with the learned potential PET-OMat"}, "ground_state": {"method": "r²SCAN+U", "program": "dft", "energy_above_hull_meV_per_atom": 206}, "notes_on_the_results": {"notes": ["By their coarse meshes of k-points, the list's energies can be several meV off.", "Spins are opposed in all of the U2–U2 pairs at 4.12 Å and in all at 4.14 Å. The pairs that O bridges at over 140° are U–O–U at 4.12 Å (179°) and 4.52 Å (153°), all opposed.", "This is the lowest state found from nine collinear starts. The list's distances and energies, per magnetic atom, are from rougher runs with fewer k-points, on the structure relaxed from parallel spins. With the full k-points, and relaxed only where that promised a gain, this state lies 9.4 meV per magnetic atom below parallel spins. Relaxing this order promised next to no gain, so its structure is the one to which the parallel start relaxed. The list leaves out further states, from −0.6 up. The atoms that count as magnetic here are 2/3 of the U.", "The electrons with a U may settle in several states, and this is the lowest that a search found in this cell."]}}